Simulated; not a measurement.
{"formula": "SrEr2O4", "space_group": "Pnma", "property": "refractive index and optical absorption", "method": {"name": "r²SCAN by independent particles, moved to HSE06's gap, without excitons, local fields, phonons or spin–orbit coupling", "program": "our DFT code"}, "notes": ["The 4f electrons of Er are held in the core, so every transition from or to them is missing, and the real crystal can absorb light below these onsets.", "The remaining notes are on the crystal's structure and ground state.", "Er is calculated as trivalent, with its 4f electrons held in the core, so their moment and levels are left out. Its PAW file is pslibrary's, regenerated with an added f projector that was set by agreement with VASP.", "The gap in r²SCAN is usually too narrow, but the 4f levels that are left out, above all Pr's and Tb's, can really lie inside a wide gap, and make the real one narrower still."], "structure": {"cell": {"a": 9.999, "b": 3.366, "c": 11.805}, "sites": [["Sr", "4c", 0.247, 0.25, 0.1502], ["Er", "4c", 0.0756, 0.25, 0.388], ["Er", "4c", 0.0777, 0.25, 0.8903], ["O", "4c", 0.0746, 0.25, 0.5768], ["O", "4c", 0.2893, 0.25, 0.828], ["O", "4c", 0.3762, 0.25, 0.52], ["O", "4c", 0.4837, 0.25, 0.2835]], "relaxed_in": "r²SCAN", "starting_structure": "a calculated one from the Materials Project"}, "values": {"refractive_index_at_long_wavelengths": 1.9, "electronic_permittivity": 3.63, "refractive_index_at_589_nm": 1.93, "refractive_index_at_589_nm_by_polarisation": {"along a": 1.91, "along b": 1.95, "along c": 1.93}, "birefringence_at_long_wavelengths": 0.034, "birefringence_at_589_nm": 0.036, "abbe_number": 47, "onset_of_direct_absorption_at_1_per_μm_eV": 6.03, "onset_above_band_gap_eV": 0.7, "onset_of_direct_absorption_at_10_per_μm_eV": 6.45, "direct_absorption_at_589_nm_per_μm": 0, "efficiency_of_an_ideal_solar_cell_0.5_μm_thick_by_direct_absorption_percent": 0.0}, "ground_state": {"method": "r²SCAN", "program": "our DFT code", "energy_above_hull_meV_per_atom": 0, "magnetic_order_without_4f_moments": "none"}, "notes_on_the_results": {"notes": ["Every transition is moved up by 1.00 eV, which makes the least direct gap 5.33 eV, as in HSE06. That is also its band gap.", "The transition across r²SCAN's least direct gap, at Γ, is forbidden or nearly so: its Kane energy 2|p|²/m is under 0.01 eV. The first transition at that point whose mean Kane energy is 1 eV or more lies 0.75 eV higher.", "Direct absorption that is under 1 per μm, but can still matter in a thick piece, begins at the least direct gap of 5.33 eV.", "Some polarisation reaches 1 per μm at 5.87 eV, and at 6.08 eV all of them do, a spread of 0.21 eV. By axis, it is first reached at 6.08 eV along a, 6.06 eV along b and 5.87 eV along c.", "Up to 12 eV, the mean ε₂, smoothed, has a peak of 4.8 at 9.3 eV.", "The onsets share the error of HSE06's gap. In our tests on crystals other than halides to which it gave 4 to 6 eV, HSE06 missed 14 measured band gaps by 0.4 eV on average, nearly always too narrow, and 28 edges of absorption by as much, either way."], "on_the_method": {"known_error": "We have no test with 4f electrons held in the core, and in our tests on 54 other crystals with direct gaps over 1.2 eV, it missed the refractive index measured below the gap by 3% on average."}}, "run_times": {"this_property": ["Our DFT code, HSE06 single point with band energies (28 atoms, 12 k-points, bands at 4 k-points): 2.8 min on 16 vCPUs (AMD EPYC).", "Our DFT code, r²SCAN single point with independent-particle optics, 2 runs (28 atoms, 60 k-points): 48 s (1 k-point for the optics, 109 empty bands) and 12 min (145 empty bands) on 4 vCPUs (AMD EPYC).", "Together these used 96 vCPU-minutes."]}}